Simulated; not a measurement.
{"formula": "YScGa6", "space_group": "P-6m2", "property": "relaxed structure and formation energy", "method": {"name": "r²SCAN", "program": "dft", "known_error": "On alloys and other crystals with few anions or none in our tests, it missed measured formation enthalpies by 0.05 eV per atom and volumes by 1.5% on average. Its competing phases and elements may have used any of our builds. Put on one zero, their energies agreed within 0.13 meV per atom in nine of ten, but about one magnetic run in fifty ended in another state."}, "notes": ["A learned potential took the relaxation's first steps, and DFT finished it. No distortion of lower symmetry was looked for, except any that an order of spins or orbitals brings, so the crystal may be unstable against one.", "The hull is built from a list of measured and predicted phases of these elements, in the same method. Most of those were relaxed by a learned potential and then loosely by DFT, which in a few left the potential's cell as it was.", "In our tests the cohesive energies of 22 transition metals missed by 0.4 eV per atom on average, and a compound carries its elements' errors in proportion.", "The states at the Fermi level are averaged over about 0.1 eV.", "A label such as Ga1 counts that element's sites, in the structure's order.", "The formation energy is relative to hcp Y (ferromagnetic in r²SCAN, unlike the real metal; the moments lower that metal by about 40 meV per Y atom), hcp Sc (ferromagnetic in r²SCAN, unlike the real metal; the moments lower that metal by about 40 meV per Sc atom) and α-Ga."], "structure": {"cell": {"a": 6.137, "c": 4.469}, "sites": [["Y", "1a", 0, 0, 0], ["Sc", "1d", "1/3", "2/3", 0.5], ["Ga", "3j", 0.5139, 0.4861, 0], ["Ga", "3k", 0.812, 0.188, 0.5]], "relaxed_in": "r²SCAN", "before_relaxation": {"source": "a calculated one from the Alexandria database", "space_group": "P-6m2", "cell": {"a": 6.076, "c": 4.661}, "sites": [["Y", "1a", 0, 0, 0], ["Sc", "1d", "1/3", "2/3", 0.5], ["Ga", "3j", 0.5104, 0.4896, 0], ["Ga", "3k", 0.8158, 0.1842, 0.5]]}}, "values": {"formation_energy_eV_per_atom": -0.507, "energy_above_hull_meV_per_atom": 44, "cohesive_energy_eV_per_atom": 3.65, "band_gap_eV": 0.0, "states_at_fermi_level_per_eV_per_atom": 0.28, "unenhanced_sommerfeld_coefficient_mJ_per_K2_per_mol_of_atoms": 0.66, "density_g_per_cm3": 6.29, "volume_Å3_per_atom": 18.22, "magnetic_order": "none", "dimensions_of_bonding": 3, "is_polar": false, "nearest_neighbours_Å": {"Ga–Ga": 2.68, "Sc–Ga": 2.95, "Y–Ga": 3.0}, "neighbours": {"Y": "12 Ga (6 at 3.00 and 6 at 3.07 Å) [anticuboctahedron]", "Sc": "12 Ga (6 at 2.95 and 6 at 3.08 Å) [anticuboctahedron]", "Ga1": "8 Ga (4 at 2.74, 2 at 2.81 and 2 at 3.33 Å), 2 Sc at 2.95 Å and 2 Y at 3.07 Å [anticuboctahedron]", "Ga2": "6 Ga (2 at 2.68 and 4 at 2.74 Å), 2 Y at 3.00 Å and 2 Sc at 3.08 Å"}, "lowest_mixture_of_other_formulas": [{"formula": "ScGa3", "space_group": "Pm-3m", "share_of_atoms": 0.5, "formation_energy_eV_per_atom": -0.513, "structure_is_from": "the Materials Project"}, {"formula": "Y3Ga8", "space_group": "C2/m", "share_of_atoms": 0.412, "formation_energy_eV_per_atom": -0.64, "structure_is_by_analogy": true}, {"formula": "YGa6", "space_group": "P4/nbm", "share_of_atoms": 0.087, "formation_energy_eV_per_atom": -0.345, "structure_is_from": "the Materials Project"}], "energy_above_that_mixture_meV_per_atom": 44}, "notes_on_the_results": {"notes": ["Another structure of this formula, one from Alexandria in space group P4/mmm, lies 12 meV per atom below the crystal. That structure has a formation energy of −0.520 eV per atom and 18.0 Å³ per atom, and is listed with 8 atoms in its primitive cell. On its own mesh of k-points, that structure's gap is zero in r²SCAN.", "No lower state came from starting with parallel or opposed spins.", "Its electrons could fill whole bands, but these overlap the next by at least 1.48 eV."]}, "run_times": {"relaxation_and_ground_state": ["The learned potential PET-MAD, first guess at the structure, which DFT may not use (8 atoms): 8 s on 4 vCPUs (AMD EPYC).", "r²SCAN single point, 6 runs: from 12 s (8 atoms, 288 k-points, light settings) to 35 s (16 atoms, 144 k-points, spin-polarised, light settings) on 4 vCPUs (Intel Xeon), summing to 2.0 min.", "r²SCAN single point, 2 runs (16 atoms, 144 k-points, spin-polarised, light settings): 11 to 25 s each on 16 vCPUs.", "r²SCAN relaxation (8 atoms, 288 k-points, 5 steps): 27 s on 4 vCPUs (Intel Xeon).", "r²SCAN relaxation (8 atoms, 704 k-points, 5 steps): 9 s on 16 vCPUs (AMD EPYC).", "r²SCAN single point with band energies (8 atoms, 441 k-points, bands at 152 k-points): 30 s on 4 vCPUs (Intel Xeon).", "Together these used 24 vCPU-minutes."]}}